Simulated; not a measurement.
{"fragment": "CH3CH(CH3)CHC(CH3)CH3", "formula": "C7H14", "face": "Ru(10-15)", "about": "Part of a network of reactions for the thermal atomic layer deposition of Ru on itself. The slab was cut from the crystal at rev-vdW-DF2's lattice (a = 2.711, c = 4.276 Å), and is 7.2 Å thick, with its lowest 50% of atoms held. It has narrow (0001) terraces, between steps of both close-packed sorts. In rev-vdW-DF2's tests of this slab with Cl, CO and an adatom, a finer k-mesh than the energies' moved an energy of adsorption by up to 0.01 eV (0.6%), a wider cell (where the site was the same) by 0.01 eV (0.6%), and more held layers by 0.13 eV (7.0%), where the percentages are of those energies' mean size.", "method": "Plane-wave PAW DFT. rev-vdW-DF2 made the structures and vibrations, from starts that learned potentials proposed, and r²SCAN+rVV10, optB88-vdW and RPBE are single points on those structures. optB88-vdW is close kin to rev-vdW-DF2, so their agreement shows little, and RPBE has no dispersion, so it binds large fragments too weakly. A star marks what is adsorbed. Each fragment is alone in its cell on a clean face, where a film that grows is crowded and rough. Energies are electronic, with no zero-point energy unless they say so. The slab is Ru80, with its lowest 40 atoms held, in a cell of 1.35 nm² by 25 Å, with a dipole correction. Its k-mesh is 2×2 shifted for structures and 3×3 for energies, which are extrapolated from a Gaussian smearing of 0.2 eV. Each energy had a search for lower electronic states. rev-vdW-DF2's also tested for a magnet, and the other methods have spin only where it found one. Free molecules and solids were relaxed in rev-vdW-DF2 too, in cells and meshes of their own, and each method has one cutoff for them and the slab. Atoms count as bonded within 1.22 times the sum of their covalent radii plus 0.1 Å, and hollows of different stacking aren't told apart. Wavenumbers are with the slab held still, so by the reduced mass the stretch of a bond to one of its atoms is too low, by up to about half where that atom is much the lighter.", "search": "The learned potential PET-MAD relaxed 112 starts, which were made by docking it at random sites. It then tried 96 changes to the lowest. Another learned potential relaxed 144 more starts. DFT relaxed 5 of the proposed structures.", "known_errors": ["Against 9 binding energies of H, O and small molecules on Ru, Rh and Ir, derived from measurements, the mean absolute error was 0.33 eV (29% of the mean size) in rev-vdW-DF2, 0.49 (43%) in r²SCAN+rVV10, 0.33 (29%) in optB88-vdW and 0.29 (25%) in RPBE. In rev-vdW-DF2, all of them were too strong. RPBE's error is mostly that of NH₃ and two alkanes, which it binds too weakly or not at all. In rev-vdW-DF2, 7 differences between them of over 0.2 eV (0.61 on average) were 25% off, and 100% had the right sign. So rev-vdW-DF2 missed our pass mark (0.2 eV and 25%, with differences under 50% off and 85% right in sign). Trends between faces are barely tested. No measured case had a halogen, a precursor or a large ligand, or was on Mo or a compound.", "A random 75 early fragments were searched again, about three times as hard and from another seed. In rev-vdW-DF2 that found a state over 0.1 eV lower (3% of a mean formation energy) in 6 of them, by at most 0.8 eV. The larger ones among them had had about 50 to 65 starts on PET-MAD, where later ones have 112."], "adsorption_energy_eV": {"reaction": "CH3CH(CH3)CHC(CH3)CH3(g) → CH3CH(CH3)CHC(CH3)CH3*", "rev-vdW-DF2": -1.97, "r²SCAN+rVV10": -2.38, "optB88-vdW": -1.91, "RPBE": -0.34, "range": "2.04 eV, 124% of their mean size (0.47 eV without RPBE)", "signs": "agree"}, "formation_energy_eV": {"reaction": "7 CH4(g) → CH3CH(CH3)CHC(CH3)CH3* + 7 H2(g)", "rev-vdW-DF2": 3.1, "r²SCAN+rVV10": 3.36, "optB88-vdW": 3.13, "RPBE": 5.64, "range": "2.54 eV, 67% of their mean size (0.26 eV without RPBE)", "signs": "agree"}, "desorption": {"about": "Whole, by detailed balance with an ideal gas, assuming that every collision sticks with no barrier, on 15 sites a nm². It may react sooner. The adsorbate's atoms vibrate harmonically on a rigid slab, with imaginary modes and those under 50 cm⁻¹ raised to that, which understates the entropy of what is loosely bound.", "°C": [200, 300, 400], "rev-vdW-DF2_zero_point_change_on_adsorbing_eV": -0.06, "free_energy_of_adsorption_at_10_Pa_eV": {"rev-vdW-DF2": [-0.58, -0.27, 0.02], "r²SCAN+rVV10": [-0.99, -0.69, -0.39], "optB88-vdW": [-0.52, -0.22, 0.08]}, "log10_rate_constant_per_s": {"rev-vdW-DF2": [-2.2, 1.5, 4.0], "r²SCAN+rVV10": [-6.6, -2.2, 0.9], "optB88-vdW": [-1.7, 1.9, 4.4], "range": [4.9, 4.1, 3.5]}, "unbound_at_this_structure_or_too_weakly_bound_for_a_rate_in": ["RPBE"]}, "in_rev-vdW-DF2": {"bonded": "C to 1 Ru (×2); H to 1 Ru (×2); C to 2 Ru", "bonds_to_the_slab_Å": {"C1–Ru(s)": [2.36], "H4–Ru(s)": [1.87], "C5–Ru(s)": [2.37, 2.48], "C10–Ru(s)": [2.11], "H19–Ru(s)": [1.98]}, "own_bonds_Å": {"C1–H4": 1.2, "C1–C5": 1.5, "C5–C6": 1.52, "C5–C10": 1.46, "C10–C12": 1.53, "C12–C14": 1.54, "C12–C18": 1.53}, "bader_charge_e": -0.18, "bader_charges_e": {"C1": -0.08, "C5": -0.13, "C6": 0.02, "C10": -0.15, "C12": 0.09, "C14": 0.02, "C18": -0.04}, "work_function_eV": {"clean": 4.87, "with_it": 4.05}, "d_band_centre_of_the_bonded_atoms_when_clean_eV": -1.32, "largest_move_of_a_slab_atom_Å": 0.09, "wavenumbers_cm-1": "34 67 73 93 138 179 204 229 248 261 273 304 312 381 394 402 460 498 568 759 822 845 888 907 923 951 977 996 1030 1066 1079 1125 1168 1208 1255 1271 1286 1301 1343 1354 1358 1385 1397 1425 1436 1442 1445 1517 1561 1960 2537 2887 2902 2918 2927 2930 2950 2977 2980 3000 3007 3015 3027", "poses_and_their_eV_above_it_on_the_structures_mesh": [["C to 1 Ru (×2); H to 1 Ru (×2); C to 2 Ru", 0.0], ["C to 1 Ru (×2)", 0.01], ["C to 1 Ru (×3); H to 1 Ru", 0.02], ["C to 1 Ru (×2); C to 2 Ru; H to 1 Ru", 0.12], ["C to 1 Ru; C to 2 Ru; H to 1 Ru", 0.24]], "structure_Å": "C1 0.00 0.00 2.04; H2 0.19 -0.50 3.01; H3 -1.07 0.17 1.90; H4 0.25 -0.94 1.35; C5 0.84 1.25 1.92; C6 2.18 1.16 2.64; H7 2.68 0.21 2.43; H8 2.86 1.97 2.34; H9 2.03 1.23 3.74; C10 0.13 2.53 1.89; H11 -0.96 2.42 1.77; C12 0.47 3.62 2.90; H13 1.56 3.62 3.08; C14 -0.24 3.30 4.23; H15 0.02 2.30 4.59; H16 -1.34 3.34 4.09; H17 0.03 4.03 5.01; C18 0.07 5.01 2.41; H19 0.92 5.45 1.79; H20 -0.90 5.00 1.87; H21 -0.02 5.74 3.23; Ru(s) 1.07 -0.02 -0.07; Ru(s) 0.84 2.68 -0.09; Ru(s) 0.46 5.37 -0.13"}, "run_times": ["a search for a fragment's poses with the learned potential PET-MAD (101 atoms): 731 s on 16 vCPUs (AMD EPYC).", "relaxations with a learned potential, and not DFT (101 atoms): 28 s on one shared H100.", "rev-vdW-DF2 relaxation of a slab, 6 runs (80 to 101 atoms): 45 to 772 s each on 16 vCPUs (AMD EPYC, Intel Xeon).", "rev-vdW-DF2 single point on a slab, with a search for lower electronic states, 4 runs (80 to 101 atoms): 31 to 499 s each on 16 vCPUs (AMD EPYC).", "r²SCAN+rVV10 single point on a slab, with a search for lower electronic states, 2 runs (80 to 101 atoms): 170 to 307 s each on 16 vCPUs (AMD EPYC, Intel Xeon).", "optB88-vdW single point on a slab, with a search for lower electronic states, 2 runs (80 to 101 atoms): 45 to 133 s each on 16 vCPUs (AMD EPYC, Intel Xeon).", "RPBE single point on a slab, with a search for lower electronic states, 2 runs (80 to 101 atoms): 39 to 53 s each on 16 vCPUs (AMD EPYC).", "rev-vdW-DF2 force constants of an adsorbate by finite differences in the DFT code, 4 runs (101 atoms): 824 to 4,068 s each on 16 vCPUs (AMD EPYC, Intel Xeon)."]}